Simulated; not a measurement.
{"formula": "NaSb(SO4)2", "space_group": "C2/m", "property": "refractive index and optical absorption", "method": {"name": "r²SCAN by independent particles, moved to HSE06's gap, without excitons, local fields, phonons or spin–orbit coupling", "program": "dft", "known_error": "In our tests on 54 crystals with direct gaps over 1.2 eV, it missed the refractive index measured below the gap by 3% on average, while Abbe numbers were about a quarter too high, and absorption near the edge was often only half the measured."}, "notes": ["If p, d or f levels of Sb form a band edge, spin–orbit coupling mixes them, which can shrink the spread between polarisations.", "Coordinates of k are in the reciprocal axes of the conventional cell.", "The remaining notes are on the crystal's structure and ground state.", "The gap in r²SCAN is typically 20 to 30% too narrow, by our tests.", "With spin–orbit coupling a gap in r²SCAN is usually too narrow, so it needn't be nearer the real one than the gap without."], "caution": "Some of these results are doubtful; see the notes after them.", "values": {"refractive_index_at_long_wavelengths": 1.77, "electronic_permittivity": 3.13, "refractive_index_at_589_nm": 1.81, "refractive_index_at_589_nm_by_polarisation": {"at 24° from a": 1.78, "along b": 1.81, "at 24° from c": 1.82}, "birefringence_at_long_wavelengths": 0.033, "birefringence_at_589_nm": 0.036, "abbe_number": 28, "onset_of_direct_absorption_at_1_per_μm_eV": 4.84, "onset_above_band_gap_eV": 0.08, "onset_of_direct_absorption_at_10_per_μm_eV": 4.85, "direct_absorption_at_589_nm_per_μm": 0, "efficiency_of_an_ideal_solar_cell_0.5_μm_thick_by_direct_absorption_percent": 0.0}, "structure": {"cell": {"a": 8.294, "b": 5.401, "c": 7.469, "beta": 89.96}, "sites": [["Na", "2a", 0, 0, 0], ["Sb", "2c", 0, 0, 0.5], ["S", "4i", 0.3614, 0, 0.2605], ["O", "4i", 0.2619, 0, 0.1031], ["O", "4i", 0.2684, 0, 0.4323], ["O", "8j", 0.0323, 0.2748, 0.7363]], "relaxed_in": "r²SCAN", "starting_structure": "a calculated one, made by putting other elements into a structure from the Materials Project or the Crystallography Open Database and relaxing it with the learned potential PET-OMat"}, "ground_state": {"method": "r²SCAN", "program": "dft", "energy_above_hull_meV_per_atom": 33, "magnetic_order": "none"}, "notes_on_the_results": {"notes": ["Every transition is moved up by 0.83 eV, which makes the least direct gap 4.84 eV, as in HSE06. The band gap in HSE06 is 4.76 eV, and without phonons nothing is absorbed between the two.", "The transition across r²SCAN's least direct gap, at a point near k = (0.06, 0.43, −0.02), is allowed: its Kane energy 2|p|²/m is 1.54 eV, as a mean over polarisations.", "Some polarisation reaches 1 per μm at 4.84 eV, and at 5.15 eV all of them do, a spread of 0.31 eV. The first polarisation lies along b and the last nearly perpendicular to the bc plane, 90° apart.", "Up to 12 eV, the mean ε₂, smoothed by 0.1 eV, has 6 peaks, of which the lowest in energy and the most prominent are 2.2 at 5.0 eV, 3.2 at 6.5 eV, 2.9 at 8.8 eV and 3.0 at 11.3 eV.", "Spin–orbit coupling, which is left out, narrows the least direct gap by 0.12 eV, and may move the onsets by as much.", "The onsets share the error of HSE06's gap. In our tests on crystals other than halides to which it gave 4 to 6 eV, HSE06 missed 14 measured band gaps by 0.4 eV on average, nearly always too narrow, and 28 edges of absorption by as much, either way."]}, "run_times": {"this_property": ["HSE06 single point with band energies (12 atoms, 36 k-points, bands at 6 k-points): 8 s on 16 vCPUs (Intel Xeon).", "r²SCAN single point with independent-particle optics (12 atoms, 96 k-points, 48-point k-mesh for the optics, 79 bands, k·p interpolation between the k-points): 35 s on 4 vCPUs (Intel Xeon).", "r²SCAN single point with independent-particle optics (12 atoms, 96 k-points, 1 k-point for the optics, 22 empty bands): 15 s on 4 vCPUs (Intel Xeon).", "Together these used 5.5 vCPU-minutes."]}}